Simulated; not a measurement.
{"formula": "La2Ni2Ga3Sn", "space_group": "Cmmm", "property": "electric field gradients and quadrupole couplings", "method": {"name": "r²SCAN", "program": "our DFT code", "known_error": "In our tests on 74 crystals, 83 quadrupole couplings of various elements lay typically 10% from the measured ones, and within 25% four times in five, though small ones can be far off."}, "notes": ["The gradients are for atoms at rest. Vzz is the tensor's principal value of largest size. A coupling is the size of eQVzz/h, for the isotope's tabulated quadrupole moment Q (Stone, IAEA, INDC(NDS)-0833, 2021). A site's number counts its element's sites in the structure's order.", "Spin–orbit coupling is left out, which can move the gradients at and beside Sn. In our tests it moved some heavy elements' by next to nothing, and Bi's in Bi₂Se₃ by over half.", "The gradient at Ni is less sure than the known error says. In our repeats of gradients over 0.3 × 10²¹ V/m² that passed our other checks, our DFT code's and VASP's sizes differed by over a quarter at 17 of 48 sites of Ni and 12 of 44 of Ir, against 4% of all others."], "caution": "Some of these results are doubtful; see the notes after them.", "values": {"sites": {"La": {"Vzz_1e21_V_per_m2": 3.35, "asymmetry": 0.23, "isotope": "139La", "quadrupole_coupling_size_MHz": 16.7, "highest_NQR_line_MHz": 3.55}, "Ni": {"Vzz_1e21_V_per_m2": -2.49, "asymmetry": 0.24, "isotope": "61Ni", "quadrupole_coupling_size_MHz": 9.74, "highest_NQR_line_MHz": 4.92}, "Ga1": {"Vzz_1e21_V_per_m2": 9.53, "asymmetry": 0.01, "Vzz_axis": "along a", "isotope": "69Ga", "quadrupole_coupling_size_MHz": 39.4, "highest_NQR_line_MHz": 19.7}, "Ga2": {"Vzz_1e21_V_per_m2": -4.92, "asymmetry": 0.41, "Vzz_axis": "along b (towards a neighbouring Ni)", "isotope": "69Ga", "quadrupole_coupling_size_MHz": 20.3, "highest_NQR_line_MHz": 10.4}, "Sn": {"Vzz_1e21_V_per_m2": 17.1, "asymmetry": 0.47}}}, "structure": {"cell": {"a": 4.356, "b": 17.786, "c": 4.27}, "sites": [["La", "4i", 0, 0.3557, 0], ["Ni", "4j", 0, 0.0746, 0.5], ["Ga", "2a", 0, 0, 0], ["Ga", "4j", 0, 0.2099, 0.5], ["Sn", "2c", 0.5, 0, 0.5]], "relaxed_in": "r²SCAN", "starting_structure": "a calculated one, made by putting other elements into a structure from the Materials Project or the Crystallography Open Database and relaxing it with the learned potential PET-OMat"}, "ground_state": {"method": "r²SCAN", "program": "our DFT code", "energy_above_hull_meV_per_atom": 37, "magnetic_order": "none"}, "notes_on_the_results": {"notes": ["By Löwdin's projections, Ga1's p orbital along the axis of Vzz holds 0.65 electrons, and the two across it 0.87 each on average; Ga2's p orbital along the axis of Vzz holds 0.85 electrons, and the two across it 0.76 each on average. These counts move charge from anions to cations, so they compare only between sites with like neighbours, and to about 0.03 electron. In our tests such counts followed large changes of a gradient, but not always those of about 10%.", "At La, Ni and Sn, a coarser mesh of k-points may change the gradient by up to a quarter, or by 0.04 × 10²¹ V/m² where it is small."]}, "run_times": {"this_property": ["Our DFT code, r²SCAN single point with electric field gradients, 2 runs (8 atoms): 20 s (1,152 k-points) and 30 s (2,560 k-points) on 16 vCPUs (AMD EPYC).", "Our DFT code, r²SCAN single point (8 atoms, 512 k-points): 37 s on 4 vCPUs (AMD EPYC).", "Together these used 16 vCPU-minutes."]}}